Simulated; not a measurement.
{"formula": "Y5NiAg4", "space_group": "P4/mmm", "property": "orbital make-up of the electronic states", "method": {"name": "r²SCAN, with Löwdin's projections of the states", "program": "our DFT code", "known_error": "In our tests on 61 crystals, our DFT code and VASP agreed within 0.05 eV on a centre and 1 point on a share nine times in ten, but another choice of orbitals often changes a share by 10 to 60% of itself, and typically moves a centre by 0.1 eV, or by 0.3 for an early metal's d and 0.7 for a metal's p."}, "notes": ["Our DFT code projects the states on free atoms' orbitals, made orthogonal by Löwdin's method, and our own script averages over energy, so counts and shares are approximate.", "A shell's centre is the mean energy of the middle 80% of its filled states, over all its element's atoms, and its marks are the means around their 10% and 90% points. Its count includes its share of the bonds, so a formally empty shell has one too.", "Energies are from the Fermi level, and states are counted down to −12 eV, or −17 for Y 4d. A shell may have gaps between its marks, so its centre is a mean and needn't be a level. Weight in a distant band can pull a mark far out, and the centre too.", "Densities of states are of both spins, and are converged to about 5%, except beside narrow peaks and in dips. Those at the Fermi level are averaged over about 0.1 eV, so beside a steep edge they take in its tail.", "The rest of the states lies in shells that aren't named, such as most elements' outer s, or in no orbital, as between the atoms. Most metals' empty p shells aren't projected on, so their neighbours' counts and shares take in part of that weight.", "The d shell of Y is wide enough to take in part of the neighbours' states, so its weight in the filled states and at the Fermi level can be too high."], "structure": {"cell": {"a": 3.543, "c": 18.217}, "sites": [["Y", "1a", 0, 0, 0], ["Y", "2g", 0, 0, 0.2048], ["Y", "2g", 0, 0, 0.4112], ["Ni", "1d", 0.5, 0.5, 0.5], ["Ag", "2h", 0.5, 0.5, 0.1021], ["Ag", "2h", 0.5, 0.5, 0.307]], "relaxed_in": "r²SCAN", "starting_structure": "a calculated one from the Alexandria database"}, "values": {"filled_shells": {"Y 4d": {"electrons_per_atom": 2.2, "centre_eV": -1.89, "lower_mark_eV": -5.0, "upper_mark_eV": -0.3}, "Ni 3d": {"electrons_per_atom": 8.9, "centre_eV": -1.68, "lower_mark_eV": -2.2, "upper_mark_eV": -1.0}, "Ag 4d": {"electrons_per_atom": 9.7, "centre_eV": -5.26, "lower_mark_eV": -5.6, "upper_mark_eV": -4.7}}, "states_at_the_fermi_level_per_eV_per_atom": 0.63, "mean_states_per_eV_per_atom_in_ranges_from_the_fermi_level": {"−1.5 to 0 eV": 0.65, "−0.3 to 0 eV": 0.71, "0 to 0.3 eV": 0.62, "0 to 1.5 eV": 0.82}, "shares_at_the_fermi_level_percent": {"Y 4d": 61, "Ni 3d": 9, "Ag 4d": 4, "the rest": 26}, "states_at_the_fermi_level_per_eV_per_atom_of_its_element": {"Y 4d": 0.77, "Ni 3d": 0.54, "Ag 4d": 0.06}}, "ground_state": {"method": "r²SCAN", "program": "our DFT code", "energy_above_hull_meV_per_atom": 21, "magnetic_order": "none"}, "notes_on_the_results": {"notes": ["Within 1.5 eV of the Fermi level the density of states, per eV and atom and averaged over about 0.1 eV, is highest (1.33) at +0.65 eV. It stays above half of that from +0.28 to +1.13 eV. Within 1.5 eV of the Fermi level it is lowest (0.35) at +1.25 eV."]}, "run_times": {"this_property": ["Our DFT code, r²SCAN single point with density of states (10 atoms, 300 k-points, 1,444-point k-mesh for the density of states): 20 s on 16 vCPUs (AMD EPYC)."]}}